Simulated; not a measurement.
{"formula": "SrHfCu10", "space_group": "Pmmm", "property": "electric field gradients and quadrupole couplings", "method": {"name": "r²SCAN", "program": "our DFT code", "known_error": "In our tests on 74 crystals, 83 quadrupole couplings of various elements lay typically 10% from the measured ones, and within 25% four times in five, though small ones can be far off."}, "notes": ["The gradients are for atoms at rest. Vzz is the tensor's principal value of largest size. A coupling is the size of eQVzz/h, for the isotope's tabulated quadrupole moment Q (Stone, IAEA, INDC(NDS)-0833, 2021). A site's number counts its element's sites in the structure's order.", "Spin–orbit coupling is left out, which can move the gradients at and beside Hf. In our tests it moved some heavy elements' by next to nothing, and Bi's in Bi₂Se₃ by over half."], "caution": "Some of these results are doubtful; see the notes after them.", "structure": {"cell": {"a": 4.009, "b": 5.008, "c": 8.686}, "sites": [["Sr", "1a", 0, 0, 0], ["Hf", "1g", 0, 0.5, 0.5], ["Cu", "1d", 0.5, 0, 0.5], ["Cu", "1f", 0.5, 0.5, 0], ["Cu", "2q", 0, 0, 0.3453], ["Cu", "2r", 0, 0.5, 0.1835], ["Cu", "4v", 0.5, 0.2606, 0.2677]], "relaxed_in": "r²SCAN", "starting_structure": "a calculated one from the Alexandria database"}, "values": {"sites": {"Sr": {"Vzz_1e21_V_per_m2": 6.86, "asymmetry": 0.2, "isotope": "87Sr", "quadrupole_coupling_size_MHz": 50.6, "highest_NQR_line_MHz": 8.41}, "Hf": {"Vzz_1e21_V_per_m2": 18.6, "asymmetry": 0.48, "isotope": "177Hf", "quadrupole_coupling_size_MHz": 1518, "highest_NQR_line_MHz": 317}, "Cu1": {"Vzz_1e21_V_per_m2": -3.01, "asymmetry": 0.91, "Vzz_axis": "along c", "isotope": "63Cu", "quadrupole_coupling_size_MHz": 16.0, "highest_NQR_line_MHz": 9.05}, "Cu2": {"Vzz_1e21_V_per_m2": 6.16, "asymmetry": 0.6, "Vzz_axis": "along b", "isotope": "63Cu", "quadrupole_coupling_size_MHz": 32.8, "highest_NQR_line_MHz": 17.3}, "Cu3": {"Vzz_1e21_V_per_m2": -3.65, "asymmetry": 0.42, "Vzz_axis": "along a", "isotope": "63Cu", "quadrupole_coupling_size_MHz": 19.4, "highest_NQR_line_MHz": 9.98}, "Cu4": {"Vzz_1e21_V_per_m2": -3.58, "asymmetry": 0.17, "Vzz_axis": "along a", "isotope": "63Cu", "quadrupole_coupling_size_MHz": 19.0, "highest_NQR_line_MHz": 9.56}, "Cu5": {"Vzz_1e21_V_per_m2": 4.83, "asymmetry": 0.58, "Vzz_axis": "at 60° to its shortest bond (to Cu)", "isotope": "63Cu", "quadrupole_coupling_size_MHz": 25.7, "highest_NQR_line_MHz": 13.6}}}, "ground_state": {"method": "r²SCAN", "program": "our DFT code", "energy_above_hull_meV_per_atom": 59, "magnetic_order": "none"}, "repeats": [{"of": "a calculation of field gradients", "report": ["Electric field gradients at Cu, by VASP in r²SCAN, for the crystal at rest. Vzz is the tensor's principal value of largest size, in 10²¹ V/m², and η its asymmetry. C_Q is the size of eQVzz/h, for ⁶³Cu, which has spin 3/2 and Q = −220 mb. Every atom is held where it was in our DFT code's calculation of the field gradients.", "Cu1: Vzz = −3.09 along c and η = 0.93, so ⁶³Cu has C_Q = 16.5 MHz and its NQR line at 9.35 MHz.", "Cu2: Vzz = +6.10 along b and η = 0.60, so ⁶³Cu has C_Q = 32.4 MHz and its NQR line at 17.2 MHz.", "Cu3: Vzz = −3.69 along a and η = 0.41, so ⁶³Cu has C_Q = 19.6 MHz and its NQR line at 10.1 MHz.", "Cu4: Vzz = −3.61 along a and η = 0.14, so ⁶³Cu has C_Q = 19.2 MHz and its NQR line at 9.63 MHz.", "Cu5: Vzz = +4.88 at 60° to its shortest bond (to Cu) and η = 0.58, so ⁶³Cu has C_Q = 25.9 MHz and its NQR line at 13.7 MHz.", "Of these sites Cu2 counts, since its gradient is the largest.", "Vzz at other sites: Sr +7.25, Hf +17.1.", "Spin–orbit coupling is left out, which can move the gradients at and beside Hf.", "In our tests in r²SCAN, gradients of over 10²¹ V/m² differed between the two codes by 2.5% in the median, and by 14% or more at one site in ten.", "The number of sites follows from the structure, which the repeat holds, so it isn't checked."]}], "notes_on_the_results": {"notes": ["By Löwdin's projections, Cu2's d orbitals hold 9.78 electrons, and dxy + dx²−y² − (dxz + dyz)/2 − dz² is −0.01, with z along the axis of Vzz; Cu3's d orbitals hold 9.74 electrons, and dxy + dx²−y² − (dxz + dyz)/2 − dz² is −0.01, with z along the axis of Vzz; Cu5's d orbitals hold 9.77 electrons, and dxy + dx²−y² − (dxz + dyz)/2 − dz² is −0.01, with z along the axis of Vzz. These counts move charge from anions to cations, so they compare only between sites with like neighbours, and to about 0.03 electron. A positive imbalance makes Vzz more positive, but uneven p orbitals, which aren't counted, often outweigh it.", "At Sr and Hf, a coarser mesh of k-points may change the gradient by up to a quarter, or by 0.04 × 10²¹ V/m² where it is small.", "Where the asymmetry is near 1, Vzz's sign and axis say little."]}, "run_times": {"this_property": ["Our DFT code, r²SCAN single point with electric field gradients (12 atoms, 1,080 k-points): 37 s on 16 vCPUs (Intel Xeon).", "Our DFT code, r²SCAN single point with electric field gradients (12 atoms, 504 k-points): 70 s on 4 vCPUs (Intel Xeon).", "Our DFT code, r²SCAN single point (12 atoms, 504 k-points): 1.7 min on 4 vCPUs (Intel Xeon).", "Together these used 21 vCPU-minutes."]}}